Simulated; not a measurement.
{"formula": "CoP2", "space_group": "P2_1/c", "property": "point defect", "of": {"defect": "Si on P's site", "site": ["P", "4e", 0.3424, 0.6262, 0.1327]}, "method": {"name": "HSE06 supercell at one k-point, with the atoms held where r²SCAN left them after a search in PBEsol, and corrected for its size", "program": "VASP 6.6.1, with our DFT code for the band gap and the permittivities, and pydefect 0.10.1 for the correction"}, "notes": ["Charges from +1 to −1 were calculated, in a supercell of 72 atoms whose images lie 10.2 Å apart. There, at one mean-value k-point, away from Γ, VASP relaxed nine defect structures with PBEsol, and then, with r²SCAN, the best at each charge that the defect held. A relaxation stops, often at its first step in the second functional, once it is predicted to gain under 4 meV more in the first or 8 meV in the second, and that gain is counted. One that runs out of steps may have up to 50 meV left. The size correction (after Kumagai and Oba) uses a static permittivity of 27 to 34 by axis. Of two sites it is on the one that is lowest at a charge of −1, by 0.10 eV in PBEsol. Its other charges were started only there, and on another site its levels may differ.", "This method can miss carriers that trap themselves on low-spin Co in its oxides, so it may miss one on Co here, and a shallow level may in truth be deep.", "Only the nearest neighbours are listed, so longer bonds may be left out.", "A shallow level's depth isn't the hybrid's own, since the model takes its mass and permittivity from the study in r²SCAN. HSE06 may make the gap of a non-magnetic compound of Co far too wide, as it does pyrite's by over 1 eV, so levels may lie nearer one edge or both than is given."], "caution": "Some of these results are doubtful; see the notes after them.", "values": {"host_band_gap_eV": 0.77, "stable_charges": [0, -1], "transition_levels": [{"charges": "0/-1", "above_valence_band_eV": 0.0, "below_conduction_band_eV": 0.77, "kind": "shallow acceptor"}]}, "structure": {"cell": {"a": 5.519, "b": 5.523, "c": 5.586, "beta": 114.34}, "sites": [["Co", "4e", 0.2279, 0.0019, 0.2123], ["P", "4e", 0.1607, 0.1279, 0.8187], ["P", "4e", 0.3424, 0.6262, 0.1327]], "relaxed_in": "r²SCAN", "starting_structure": "a measured one from the Crystallography Open Database"}, "ground_state": {"method": "r²SCAN", "program": "our DFT code", "energy_above_hull_meV_per_atom": 0, "magnetic_order": "none"}, "notes_on_the_results": {"notes": ["VASP then ran HSE06 on two of the defect's structures and on the perfect cell, with the atoms held. Those are the states that were stable in r²SCAN or might become so, and the hybrid hasn't tested any other charge. The valence-band top is the perfect cell's highest level, moved by r²SCAN's step from its k-point to the true top, and the gap of 0.8 eV is HSE06's by our DFT code.", "As the Fermi level rises through the gap, the defect's charge goes from 0 to −1. (0/−1) is shallow: no deeper state of its hole was found, and a hydrogen-like model with a calculated band mass of 0.56 free-electron masses binds it by under 0.01 eV. No positive state was found to be stable in the gap.", "Counting from the valence-band top, the study from r²SCAN's energies, in the same gap, has (0/−1) shallow, under 0.01 eV from the valence-band top by a hydrogen-like model.", "At a charge of −1, it has 1 P at 2.26 Å and 3 Co at 2.29 to 2.33 Å, where P had 1 P at 2.22 Å and 3 Co at 2.27 Å.", "In HSE06 some of the charge is in a band at a charge of 0, so that state is left out.", "These further numbers aren't settled. A state at a charge of 0 isn't counted, since some of the charge is in a band. If it is counted, then by HSE06's own states, at 0 and −1, (0/−1) lies 0.12 eV above the valence-band top. The energy of so spread a hole depends on the cell. At its one k-point, the perfect crystal's highest filled level lies 0.19 eV below the valence-band top, and the hole gains up to 0.14 eV by exchange with itself.", "The remaining notes are on the crystal's structure and ground state.", "Learned potentials relaxed some other structures of this formula and put them higher, and DFT didn't calculate them, so one may still be lower.", "At its size, the gap in r²SCAN is typically 20 to 40% too narrow, by our tests, and can be under half the real one."], "on_the_method": {"known_error": "Only two deep acceptors' levels were checked, which were 0.06 and 0.13 eV deeper than measured."}}, "run_times": {"this_property": ["Our DFT code, r²SCAN single point (12 atoms, 60 k-points): 7 s on 4 vCPUs (AMD EPYC).", "Our DFT code, HSE06 single point with band energies (12 atoms, 90 k-points, bands at 9 k-points): 2.9 min on 16 vCPUs (AMD EPYC).", "Our DFT code, r²SCAN single point with band energies (12 atoms, 144 k-points, bands at 4 k-points): 14 s on 4 vCPUs (AMD EPYC).", "Our DFT code, r²SCAN DFPT Γ-point phonons, permittivity and Born charges with their ground state (12 atoms, 252 k-points, further k-points of its own for the field's response): 74 s on 16 vCPUs (AMD EPYC).", "pydefect, finite-size charge corrections, 9 runs: 2 s each on 4 vCPUs, summing to 18 s.", "Its runs, timed or not, include those on the perfect crystal, and the semilocal search for the defect's structures."]}}